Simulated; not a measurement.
{"material": "amorphous Sr₀.₇Mg₀.₃O₁ on GaN", "family": "amorphous insulators on GaN and silicon carbide", "design": {"channel": "GaN", "host": "Sr", "guest": "Mg", "share": 0.3, "nitrogen": 0}, "what": "one cell of amorphous Sr₀.₇Mg₀.₃O₁", "formula": "Mg16Sr38O54", "method": "Quenched from the melt with the learned potential PET-MAD, which also gave the vibrations, and relaxed with its cell in r²SCAN (our DFT code). The gap with vibrations is from one snapshot, so its difference from the gap at rest is noisy. A gap is at Γ. It passes over one filled level for every 20 anions, and up to as many empty ones that are spread over fewer than ten atoms. Our DFT code is version 0.2.0, and VASP is version 6.6.1, in our patched build r10. PET-MAD gives forces in two ways, as the gradient of its energy and by a quicker direct prediction, which needn't agree with it. This cell was quenched with the gradient, and the glasses in the method's own check against measurements with the direct forces. The optical permittivity is from r²SCAN in VASP.", "check_against_measurements": {"summary": "Barriers for holes were compared with 18 photoemission values from three groups, mostly of simple oxides on GaN. A change of insulator within one group's values was 0.63 eV off, against 1.03 eV for predicting no change, but among the metal oxides alone it was hardly better than predicting no change. Barriers for electrons failed the same check (1.6 eV off, no better than no change), and oxynitrides, the interface's own dipole and the other properties are unchecked.", "properties": {"barrier for holes": {"bar": "missed, with an error in a change of 0.63 eV, where 0.5 was allowed and predicting no change gives 1.03", "least_change_taken_as_resolved": "0.65 eV"}}, "failed": {"barrier for electrons": "an error in a change of 1.63 eV, against a bar of 0.50 and 1.60 for predicting no change"}}, "known_limit": "Against 12 measured cases on GaN and SiC, ten of this method's conduction edges were within about 0.8 eV, as often high as low. MgO's was about 3 eV too low, and that of an oxide of Al and Ti 1.5 eV too high. So a change in the barrier for electrons between insulators was no better than predicting none.", "caveats": ["By our own rule, a cell is partly crystallised if its cations' strongest Bragg peak is over half a perfect crystal's. Glassy ones have 0.15 to 0.4 of it, and some lie between.", "The hybrid's gaps of these glasses can miss those of real films by about 2 eV either way. Silica's is 9.9 eV against a measured 8.9 (Afanas'ev and Stesmans, 2000), and MgO's barriers on GaN are 2.3 eV for holes and 0.1 for electrons, against a measured 1.2 and 2.8 (Supardan and colleagues, 2019)."], "quench_ps": 13.8, "partly_crystallised": false, "density_g_cm3": 4.121, "optical_permittivity_zz": 3.27, "gap_ev": {"r2scan": 2.965, "hse06": 3.87, "dielectric_dependent_pbe0": 5.071, "dielectric_dependent_pbe0_with_vibrations": 4.571}, "cations": {"Mg": {"anions_around": 4.0, "median_bond_angstrom": 1.99}, "Sr": {"anions_around": 5.342, "median_bond_angstrom": 2.523}}, "largest_force_left_ev_angstrom": 0.018, "structure_from_learned_potential": {"lattice_angstrom": [[12.38, 0.0, 0.0], [0.0, 12.38, 0.0], [0.0, 0.0, 12.38]], "sites_fractional": [["Sr", 0.6219, 0.7266, 0.0944], ["Mg", 0.7806, 0.2, 0.4744], ["Sr", 0.9107, 0.2881, 0.0317], ["O", 0.299, 0.1621, 0.0255], ["Mg", 0.1768, 0.263, 0.9835], ["O", 0.5267, 0.0316, 0.9345], ["Mg", 0.8607, 0.0024, 0.137], ["Sr", 0.4398, 0.1942, 0.8868], ["O", 0.64, 0.2704, 0.1413], ["O", 0.8416, 0.9885, 0.9848], ["O", 0.3975, 0.0913, 0.7363], ["Sr", 0.3096, 0.5646, 0.5985], ["O", 0.9222, 0.922, 0.7414], ["O", 0.9438, 0.6479, 0.622], ["O", 0.0217, 0.6211, 0.9669], ["O", 0.753, 0.2713, 0.9127], ["Sr", 0.4235, 0.9001, 0.2382], ["Sr", 0.6893, 0.1078, 0.0025], ["Mg", 0.3871, 0.6956, 0.0894], ["Sr", 0.1309, 0.0947, 0.1463], ["Mg", 0.5074, 0.977, 0.7876], ["Mg", 0.2565, 0.0541, 0.6731], ["Sr", 0.6838, 0.9731, 0.3749], ["O", 0.5063, 0.8825, 0.4281], ["Sr", 0.4856, 0.0507, 0.5504], ["O", 0.0473, 0.1922, 0.9288], ["O", 0.2101, 0.3829, 0.8912], ["Mg", 0.12, 0.5748, 0.3781], ["Sr", 0.3573, 0.4732, 0.9856], ["O", 0.2188, 0.6825, 0.7618], ["O", 0.3219, 0.2131, 0.3126], ["Sr", 0.0137, 0.0063, 0.8906], ["O", 0.0888, 0.1526, 0.3646], ["O", 0.6117, 0.3709, 0.6014], ["Sr", 0.5668, 0.6616, 0.8243], ["Sr", 0.4486, 0.2133, 0.1659], ["O", 0.2877, 0.0342, 0.5178], ["Sr", 0.8359, 0.5962, 0.8082], ["O", 0.6712, 0.4922, 0.8069], ["Sr", 0.938, 0.8309, 0.3893], ["Sr", 0.7678, 0.867, 0.8503], ["O", 0.1274, 0.928, 0.0253], ["O", 0.0736, 0.885, 0.506], ["Sr", 0.577, 0.7969, 0.6059], ["O", 0.1881, 0.4492, 0.3031], ["Sr", 0.2555, 0.8504, 0.456], ["Sr", 0.8676, 0.5594, 0.3637], ["O", 0.3837, 0.3877, 0.1567], ["O", 0.7883, 0.2989, 0.3482], ["O", 0.7649, 0.8278, 0.4864], ["O", 0.2089, 0.9282, 0.7655], ["Sr", 0.7611, 0.3284, 0.7216], ["Sr", 0.0541, 0.7996, 0.6742], ["O", 0.4663, 0.7126, 0.227], ["Sr", 0.1795, 0.3349, 0.4785], ["O", 0.8596, 0.0559, 0.4305], ["O", 0.2492, 0.6498, 0.4342], ["O", 0.2454, 0.9575, 0.287], ["O", 0.1226, 0.3022, 0.13], ["O", 0.4957, 0.615, 0.0019], ["Sr", 0.9814, 0.3255, 0.2944], ["Mg", 0.5429, 0.4443, 0.7217], ["Sr", 0.0993, 0.5083, 0.1253], ["O", 0.7106, 0.0341, 0.1941], ["Mg", 0.998, 0.4983, 0.6017], ["Sr", 0.0129, 0.2624, 0.7463], ["Sr", 0.1704, 0.7429, 0.9523], ["O", 0.9321, 0.4371, 0.7389], ["O", 0.5058, 0.5845, 0.6436], ["O", 0.0141, 0.4672, 0.4466], ["Sr", 0.1044, 0.5218, 0.8157], ["O", 0.0217, 0.6674, 0.2817], ["O", 0.455, 0.8288, 0.7636], ["Mg", 0.9563, 0.0781, 0.3134], ["Sr", 0.0372, 0.0739, 0.5428], ["Sr", 0.6817, 0.4313, 0.2494], ["Sr", 0.5019, 0.3102, 0.455], ["O", 0.3519, 0.3766, 0.5493], ["O", 0.1476, 0.4441, 0.6435], ["O", 0.8673, 0.193, 0.6153], ["Sr", 0.1377, 0.8273, 0.1913], ["O", 0.7228, 0.7323, 0.7163], ["O", 0.6207, 0.9741, 0.6822], ["O", 0.6288, 0.1411, 0.4537], ["O", 0.2518, 0.6184, 0.082], ["O", 0.4668, 0.3773, 0.8428], ["Mg", 0.7456, 0.1892, 0.2361], ["Mg", 0.2433, 0.0919, 0.3766], ["Mg", 0.7999, 0.7025, 0.5827], ["Sr", 0.8803, 0.6445, 0.0994], ["O", 0.9025, 0.1589, 0.1847], ["O", 0.7519, 0.7041, 0.9607], ["O", 0.3417, 0.8405, 0.0701], ["O", 0.5434, 0.4924, 0.3836], ["O", 0.7279, 0.5979, 0.4911], ["O", 0.1589, 0.1793, 0.6573], ["Mg", 0.2505, 0.3289, 0.2242], ["Mg", 0.3062, 0.8085, 0.7502], ["O", 0.7272, 0.6355, 0.2276], ["Sr", 0.3691, 0.5454, 0.2964], ["Mg", 0.6066, 0.5132, 0.5334], ["Sr", 0.6304, 0.4069, 0.9677], ["Sr", 0.2889, 0.3164, 0.7179], ["Sr", 0.3079, 0.9789, 0.9506], ["Sr", 0.7975, 0.9966, 0.6164], ["Sr", 0.6071, 0.6919, 0.3668], ["O", 0.8967, 0.452, 0.1642], ["O", 0.9746, 0.9433, 0.232]]}, "structure_after_r2scan": {"lattice_angstrom": [[12.309, 0.519, -0.453], [0.519, 12.094, 0.375], [-0.453, 0.375, 12.456]], "sites_fractional": [["Sr", 0.6147, 0.7419, 0.0812], ["Mg", 0.7692, 0.2258, 0.4543], ["Sr", 0.9565, 0.2732, 0.0252], ["O", 0.3574, 0.1373, 0.0543], ["Mg", 0.2167, 0.2357, 0.0101], ["O", 0.6014, 0.0086, 0.8904], ["Mg", 0.8599, 0.9976, 0.153], ["Sr", 0.4824, 0.1753, 0.9157], ["O", 0.6349, 0.2888, 0.1097], ["O", 0.8648, 0.9732, 0.0036], ["O", 0.3754, 0.0939, 0.7833], ["Sr", 0.294, 0.5619, 0.5957], ["O", 0.9144, 0.9365, 0.7497], ["O", 0.9457, 0.6627, 0.5992], ["O", 0.0171, 0.6297, 0.9493], ["O", 0.8059, 0.2707, 0.9009], ["Sr", 0.39, 0.934, 0.232], ["Sr", 0.7244, 0.1207, 0.9858], ["Mg", 0.3975, 0.6815, 0.0666], ["Sr", 0.1163, 0.0676, 0.1594], ["Mg", 0.5058, 0.9856, 0.7595], ["Mg", 0.2533, 0.0463, 0.6878], ["Sr", 0.6843, 0.9924, 0.3617], ["O", 0.5056, 0.9105, 0.3926], ["Sr", 0.4607, 0.0793, 0.4959], ["O", 0.099, 0.1549, 0.944], ["O", 0.2145, 0.3807, 0.9335], ["Mg", 0.096, 0.5593, 0.3676], ["Sr", 0.392, 0.4384, 0.006], ["O", 0.2212, 0.6779, 0.7533], ["O", 0.337, 0.175, 0.3363], ["Sr", 0.0225, 0.9859, 0.903], ["O", 0.078, 0.1574, 0.3804], ["O", 0.6041, 0.3828, 0.6004], ["Sr", 0.5623, 0.6722, 0.8178], ["Sr", 0.4947, 0.1937, 0.2097], ["O", 0.2828, 0.0267, 0.537], ["Sr", 0.8396, 0.6002, 0.8171], ["O", 0.6692, 0.4953, 0.8069], ["Sr", 0.9395, 0.8015, 0.4146], ["Sr", 0.7638, 0.8749, 0.8598], ["O", 0.1597, 0.9032, 0.0564], ["O", 0.0663, 0.8904, 0.5203], ["Sr", 0.5684, 0.8179, 0.5854], ["O", 0.1782, 0.4355, 0.301], ["Sr", 0.2472, 0.8438, 0.4865], ["Sr", 0.8205, 0.5261, 0.3791], ["O", 0.4049, 0.3773, 0.2091], ["O", 0.7835, 0.3336, 0.3269], ["O", 0.7625, 0.8457, 0.4863], ["O", 0.1967, 0.9228, 0.7836], ["Sr", 0.7679, 0.3447, 0.713], ["Sr", 0.0495, 0.8017, 0.6882], ["O", 0.4491, 0.75, 0.1962], ["Sr", 0.1678, 0.3205, 0.5003], ["O", 0.8453, 0.0797, 0.425], ["O", 0.2141, 0.6586, 0.4099], ["O", 0.2245, 0.9474, 0.3085], ["O", 0.1474, 0.2719, 0.1432], ["O", 0.5257, 0.5718, 0.0431], ["Sr", 0.9875, 0.3323, 0.2811], ["Mg", 0.5364, 0.4417, 0.7292], ["Sr", 0.1176, 0.482, 0.0929], ["O", 0.7098, 0.0562, 0.1817], ["Mg", 0.9984, 0.5046, 0.5999], ["Sr", 0.014, 0.2561, 0.7611], ["Sr", 0.1738, 0.7379, 0.9541], ["O", 0.9387, 0.445, 0.7359], ["O", 0.4849, 0.5915, 0.6486], ["O", 0.0035, 0.4601, 0.4488], ["Sr", 0.1168, 0.5228, 0.815], ["O", 0.9938, 0.6593, 0.2732], ["O", 0.4467, 0.8439, 0.7227], ["Mg", 0.956, 0.075, 0.3271], ["Sr", 0.0187, 0.0806, 0.558], ["Sr", 0.5982, 0.4607, 0.2211], ["Sr", 0.4883, 0.3398, 0.4516], ["O", 0.3454, 0.362, 0.5611], ["O", 0.1501, 0.445, 0.651], ["O", 0.8556, 0.2064, 0.6058], ["Sr", 0.1233, 0.7985, 0.2279], ["O", 0.7193, 0.7475, 0.7157], ["O", 0.592, 0.0037, 0.6349], ["O", 0.6115, 0.1822, 0.3931], ["O", 0.2669, 0.6051, 0.0896], ["O", 0.4599, 0.3626, 0.8392], ["Mg", 0.7522, 0.2152, 0.2202], ["Mg", 0.226, 0.0827, 0.3924], ["Mg", 0.7908, 0.7124, 0.5842], ["Sr", 0.8824, 0.6389, 0.1058], ["O", 0.9081, 0.1596, 0.1825], ["O", 0.7392, 0.6947, 0.9579], ["O", 0.371, 0.7808, 0.939], ["O", 0.5157, 0.5311, 0.3871], ["O", 0.7043, 0.616, 0.5017], ["O", 0.1498, 0.1817, 0.6609], ["Mg", 0.2667, 0.3071, 0.2501], ["Mg", 0.3177, 0.7968, 0.7824], ["O", 0.7119, 0.6321, 0.2257], ["Sr", 0.3361, 0.5625, 0.286], ["Mg", 0.5839, 0.536, 0.5406], ["Sr", 0.7029, 0.4303, 0.9857], ["Sr", 0.298, 0.3009, 0.7354], ["Sr", 0.3014, 0.9794, 0.9426], ["Sr", 0.7805, 0.01, 0.612], ["Sr", 0.5895, 0.7145, 0.3503], ["O", 0.9163, 0.4421, 0.1074], ["O", 0.9734, 0.9342, 0.2575]]}, "run_times": ["r²SCAN and HSE06 on the channel's crystal in our DFT code (4 atoms): 11 s on 16 vCPUs (Intel Xeon).", "melt and quench of the insulator on the channel with PET-MAD, 10 runs (291 atoms): 641 to 1,839 s each on 16 vCPUs (AMD EPYC, Intel Xeon).", "r²SCAN relaxation of the stack in our DFT code, 10 runs (381 atoms): 611 to 1,734 s each on 16 vCPUs (AMD EPYC, Intel Xeon).", "melt, quench and vibrations of the glass with PET-MAD, on its energy's gradient, 6 runs (108 atoms): 2,954 to 4,296 s each on 4 vCPUs (AMD EPYC).", "r²SCAN relaxation of the glass in our DFT code, 6 runs (108 atoms): 117 to 418 s each on 16 vCPUs (AMD EPYC, Intel Xeon).", "levels of the glass in our DFT code, once with HSE06 and twice with dielectric-dependent PBE0, 6 runs (108 atoms): 288 to 993 s each on 16 vCPUs (AMD EPYC, Intel Xeon)."]}